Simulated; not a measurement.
{"formula": "NiZnSi", "space_group": "P4/nmm", "property": "band gap", "method": {"name": "HSE06, without phonons or spin–orbit coupling", "program": "dft", "known_error": "In our tests HSE06 closed several narrow gaps, of up to 0.3 eV, and an optical one of 0.75 eV. A zero can also be false where the real crystal has a lower symmetry."}, "structure": {"origin_choice": 2, "cell": {"a": 3.765, "c": 5.577}, "sites": [["Ni", "2a", 0.75, 0.25, 0], ["Zn", "2c", 0.25, 0.25, 0.3127], ["Si", "2c", 0.25, 0.25, 0.7502]], "relaxed_in": "r²SCAN", "starting_structure": "a calculated one from the Alexandria database"}, "values": {"band_gap_eV": 0.0}, "ground_state": {"method": "r²SCAN", "program": "dft", "energy_above_hull_meV_per_atom": 114, "band_gap_eV": 0.0, "magnetic_order": "none"}, "run_times": {"this_property": ["HSE06 single point with band energies (6 atoms, 245 k-points, bands at 9 k-points): 14 s on 16 vCPUs (AMD EPYC)."]}}